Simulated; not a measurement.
{"formula": "BaEr2ZnO5", "space_group": "Pnma", "property": "the electronic and static permittivities, Born charges and optical vibrations at Γ", "method": {"name": "the dielectric response, starting from the crystal as relaxed in PBE0", "program": "our DFT code", "run_in": "PBE0", "by_quantity": ["birefringence: PBE0, of the electrons alone, at long wavelengths; in size", "refractive index: PBE0, of the electrons alone, at long wavelengths"], "in_general": "Perturbation theory gives the electronic permittivity and, except in most magnets, the Born charges. Where it can't take the ground state's functional, another stands in. Harmonic vibrations give the ions' part. Against measurements, r²SCAN's electronic permittivity was typically 5% off (HSE06's 2%), at worst 31% high or 66% low, and the top frequency 3%. Across 120 crystals, r²SCAN's static permittivity was typically 4% off below 20, and 21% above. Our DFT code gives the electrons' response and force constants. A repeat uses VASP. Our own scripts take slopes where runs give only forces or Berry phases, impose symmetry and sum rules, find the modes, and apply Gonze and Lee's formulas.", "caveats": ["Our DFT code calculated the response to a field and the vibrations at Γ by perturbation theory in PBE0, for the relaxed crystal. The force constants come from a coarser k-mesh than usual, and are corrected by the change that r²SCAN shows between the two. The field's k-mesh was a little too coarse. So the response is corrected by two thirds of the change that r²SCAN shows from that mesh to a converged one, since HSE06's electronic permittivity changed by about that share in our tests.", "Our PAW files hold the 4f electrons of Er in the core, as those of a trivalent ion, so its 4f moments and levels are left out unless a method treats that shell by name."]}, "values": {"electronic_permittivity": 3.96, "static_permittivity": 19.0, "refractive_index": 1.991, "birefringence": 0.015, "lowest_optical_vibration_at_Γ_in_cm⁻¹": 52, "highest_vibration_at_Γ_without_the_longitudinal_shift_in_cm⁻¹": 621, "highest_vibration_at_Γ_with_the_longitudinal_shift_in_cm⁻¹": 621}, "structure": {"cell": {"a": 12.219, "b": 5.657, "c": 7.015}, "sites": [["Ba", "4c", 0.1012, 0.25, 0.0777], ["Er", "4c", 0.2081, 0.25, 0.62], ["Er", "4c", 0.4258, 0.25, 0.9], ["Zn", "4c", 0.3498, 0.25, 0.3091], ["O", "4c", 0.399, 0.25, 0.5768], ["O", "8d", 0.0662, 0.5011, 0.6631], ["O", "8d", 0.2248, 0.0001, 0.3597]], "relaxed_in": "PBE0", "starting_structure": "a measured one from the Crystallography Open Database"}, "notes_on_the_results": {"notes": ["Our DFT code calculated the response to a field and the vibrations at Γ by perturbation theory in PBE0, for the relaxed crystal. The force constants come from a coarser k-mesh than usual, and are corrected by the change that r²SCAN shows between the two. The field's k-mesh was a little too coarse. So the response is corrected by two thirds of the change that r²SCAN shows from that mesh to a converged one, since HSE06's electronic permittivity changed by about that share in our tests. Uncorrected, its mean is 3.93.", "Electronic permittivity ε∞, with the ions held: 3.99 along a, 3.97 along b and 3.93 along c, with a mean of 3.96. Well below the gap and above the vibrations, the mean gives a refractive index of 1.991, and the birefringence is 0.015.", "Born charges in e, as means over directions, with their range over an element's sites: Ba +2.77, Er +3.65 to +3.76, Zn +2.09, O −2.48 to −2.41.", "Static permittivity, with the ions free and the cell held: 17.9 along a, 20.5 along b and 18.6 along c, with a mean of 19.0. Of the 15.0 that the ions add to the mean, 1.92 comes from the vibration at 277 cm⁻¹ (kinetic energy 78% O and 13% Er), 1.87 from that at 219 cm⁻¹ (87% O and 13% Zn) and 1.76 from that at 295 cm⁻¹ (78% O and 18% Zn). The lowest vibration that adds 0.1 or more is at 71 cm⁻¹ (71% Ba and 25% Er), and adds 0.19. The polar vibrations' mean frequency, weighted by what each adds and taken over inverse squares, is 159 cm⁻¹.", "Optical vibrations at Γ, without the longitudinal shift, run from 52 to 621 cm⁻¹, and number 105. The lowest one's kinetic energy is 53% Er, 20% Ba and 18% O, and the highest one's 99% O. With the field that a long polar wave brings, the polar vibrations reach 618 cm⁻¹ at most, so the highest frequency is still the 621 of one that isn't polar."]}, "run_times": {"this_calculation": ["Our DFT code, PBE0 DFPT Γ-point phonons with their ground state (36 atoms, 8 k-points): 48 min on 16 vCPUs (AMD EPYC).", "Our DFT code, r²SCAN DFPT Γ-point phonons with their ground state, 2 runs (36 atoms): 6.6 min (8 k-points) and 10 min (24 k-points) on 16 vCPUs (AMD EPYC).", "Our DFT code, PBE0 single point (36 atoms, 6 k-points): 90 s on 16 vCPUs (AMD EPYC).", "Our DFT code, PBE0 DFPT permittivity and Born charges with their ground state (36 atoms, 6 k-points): 13 min on 16 vCPUs (Intel Xeon).", "Our DFT code, r²SCAN DFPT permittivity and Born charges with their ground state, 2 runs (36 atoms): 61 s (6 k-points) and 3.3 min (24 k-points, 96-point k-mesh for the field's response in a reduced basis) on 16 vCPUs (AMD EPYC).", "Together these used 22 vCPU-hours."]}}